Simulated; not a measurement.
{"formula": "C12H14N4O3", "space_group": "P-1", "property": "refractive index and optical absorption", "method": {"name": "r²SCAN+rVV10 by independent particles, moved to HSE06's gap, without excitons, local fields, phonons or spin–orbit coupling", "program": "dft", "known_error": "In our tests on three crystals of molecules or rare-gas atoms the refractive index was 6 to 9% too high, partly because their relaxed cells are denser than the measured ones."}, "notes": ["Local fields, which are strong in a molecule or a molecular ion, would lower the index most along its bonds, and can halve the birefringence, though they hardly changed a carbonate's.", "The onsets rest on HSE06's gap, which is too narrow in such crystals, and leave out excitons, which lower a real edge and so take back much of that error, or reverse it. In our two tests, that gap lay 0.3 and 0.4 eV above the measured edge of absorption.", "Coordinates of k are in the reciprocal axes of the conventional cell.", "The remaining notes are on the crystal's structure and ground state.", "In a crystal of molecules, the gap in r²SCAN+rVV10 was typically 35 to 45% narrower than by G₀W₀ in our tests."], "structure": {"cell": {"a": 7.721, "b": 8.755, "c": 9.304, "alpha": 86.98, "beta": 82.09, "gamma": 73.75}, "sites": [["C", "2i", 0.068, 0.1441, 0.147], ["C", "2i", 0.0875, 0.7079, 0.8605], ["C", "2i", 0.1343, 0.4503, 0.7715], ["C", "2i", 0.1431, 0.1486, 0.5208], ["C", "2i", 0.1472, 0.2092, 0.6679], ["C", "2i", 0.2987, 0.5268, 0.2909], ["C", "2i", 0.3072, 0.5689, 0.1445], ["C", "2i", 0.3393, 0.621, 0.3901], ["C", "2i", 0.3565, 0.7073, 0.0972], ["C", "2i", 0.3697, 0.7576, 0.9452], ["C", "2i", 0.3917, 0.7569, 0.3427], ["C", "2i", 0.4009, 0.8002, 0.1969], ["H", "2i", 0.0512, 0.0797, 0.2491], ["H", "2i", 0.0197, 0.2153, 0.4766], ["H", "2i", 0.0311, 0.1977, 0.7453], ["H", "2i", 0.0732, 0.0672, 0.0569], ["H", "2i", 0.0738, 0.6443, 0.9628], ["H", "2i", 0.1454, 0.0234, 0.5311], ["H", "2i", 0.1959, 0.1761, 0.1351], ["H", "2i", 0.2616, 0.1576, 0.4455], ["H", "2i", 0.2724, 0.1511, 0.7134], ["H", "2i", 0.2594, 0.4204, 0.3279], ["H", "2i", 0.2795, 0.4928, 0.0674], ["H", "2i", 0.3292, 0.5893, 0.5044], ["H", "2i", 0.4241, 0.8297, 0.4202], ["H", "2i", 0.4406, 0.906, 0.1587], ["O", "2i", 0.092, 0.6084, 0.743], ["O", "2i", 0.1334, 0.3786, 0.6507], ["O", "2i", 0.1641, 0.3882, 0.8881], ["N", "2i", 0.262, 0.7463, 0.8453], ["N", "2i", 0.3192, 0.8108, 0.7192], ["N", "2i", 0.4573, 0.857, 0.742], ["N", "2i", 0.4924, 0.8273, 0.8802]], "relaxed_in": "r²SCAN+rVV10", "starting_structure": "a measured one from the Crystallography Open Database"}, "values": {"refractive_index_at_long_wavelengths": 1.7, "electronic_permittivity": 2.9, "refractive_index_at_589_nm": 1.74, "refractive_index_at_589_nm_by_polarisation": {"at 43° from a": 1.54, "at 28° from b": 1.77, "at 14° from c": 1.88}, "birefringence_at_long_wavelengths": 0.294, "birefringence_at_589_nm": 0.333, "abbe_number": 28, "onset_of_direct_absorption_at_1_per_μm_eV": 4.88, "onset_above_band_gap_eV": 0.03, "onset_of_direct_absorption_at_10_per_μm_eV": 4.88, "direct_absorption_at_589_nm_per_μm": 0, "efficiency_of_an_ideal_solar_cell_0.5_μm_thick_by_direct_absorption_percent": 0.0}, "ground_state": {"method": "r²SCAN+rVV10", "program": "dft", "energy_above_hull_meV_per_atom": 252, "magnetic_order": "none"}, "notes_on_the_results": {"notes": ["Every transition is moved up by 0.80 eV, which makes the least direct gap 4.88 eV, as in HSE06. The band gap in HSE06 is 4.85 eV, and without phonons nothing is absorbed between the two.", "The transition across r²SCAN+rVV10's least direct gap, at the zone-boundary point k = (0, 0.5, 0.5), is allowed: its Kane energy 2|p|²/m is 1.92 eV, as a mean over polarisations.", "Some polarisation reaches 1 per μm at 4.88 eV, and at 5.75 eV all of them do, a spread of 0.87 eV. The first polarisation lies at 17° from c and the last at 43° from b, 73° apart. In between, the strongest absorption falls back to 0.00 per μm, at 5.59 eV.", "Up to 12 eV, the mean ε₂, smoothed by 0.1 eV, has 6 peaks, of which the lowest in energy and the most prominent are 3.4 at 5.0 eV, 4.3 at 6.1 eV, 1.9 at 7.5 eV and 1.9 at 8.9 eV.", "The remaining notes are on the crystal's structure and ground state.", "Its volume ends 9% smaller than in the measured structure from which it began. The calculation leaves out thermal and zero-point expansion."]}, "run_times": {"this_property": ["HSE06 single point with band energies (66 atoms, 12 k-points, bands at 6 k-points): 23 s on 32 vCPUs (Intel Xeon).", "r²SCAN+rVV10 single point with independent-particle optics (66 atoms, 36 k-points, 251 bands, k·p interpolation between the k-points): 49 s on 16 vCPUs (Intel Xeon).", "r²SCAN+rVV10 single point with independent-particle optics (66 atoms, 36 k-points, 1 k-point for the optics, 97 empty bands): 43 s on 16 vCPUs (Intel Xeon).", "Together these used 37 vCPU-minutes."]}}